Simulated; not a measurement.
{"formula": "TaFeB3", "space_group": "Cmcm", "property": "Bader charges", "method": {"name": "r²SCAN, with Bader's analysis of the density", "program": "our DFT code", "known_error": "In our tests on over 100 crystals, our DFT code's and VASP's mean charges of an element differed by 0.01 e in the median, and by about 0.3 e at most, in perchlorates, where our DFT code's match a calculation with all the electrons."}, "notes": ["Sites are numbered by element in the order of the structure's list, and are given only where an element's atoms differ by 0.05 e or more.", "A Bader charge is not an oxidation state: in a salt it's usually smaller, and in an alloy it also counts how the atoms share the space.", "Our own script averages the atoms' charges, and gives any maximum of the density on a bond between two like atoms of a non-metal or metalloid to those atoms.", "Electrons between the atoms, as in an electride, count as an atom's unless the density has a maximum there.", "The values leave out spin–orbit coupling.", "The remaining notes are on the crystal's structure and ground state.", "r²SCAN puts the magnetic metals Cr, Fe and Co too low in energy beside many of their compounds, so one that has been made can seem unstable, most of all where that element is among its competing phases.", "r²SCAN can give a metal moments that are too large, or that the real one lacks, and can choose the wrong order."], "caution": "The crystal's structure or ground state is in some doubt; see the notes after the results.", "values": {"mean_charges_e": {"Ta": 1.59, "Fe": 0.48, "B": -0.69}, "charges_of_unlike_sites_e": {"B1": -0.77, "B2": -0.84, "B3": -0.45}, "mean_basin_volumes_Å3": {"Ta": 10.8, "Fe": 9.4, "B": 7.8}}, "structure": {"cell": {"a": 3.223, "b": 17.946, "c": 3.025}, "sites": [["Ta", "4c", 0, 0.0758, 0.25], ["Fe", "4c", 0, 0.7962, 0.25], ["B", "4c", 0, 0.3721, 0.25], ["B", "4c", 0, 0.4744, 0.25], ["B", "4c", 0, 0.6807, 0.25]], "relaxed_in": "r²SCAN", "starting_structure": "a calculated one from the Open Quantum Materials Database"}, "ground_state": {"method": "r²SCAN", "program": "our DFT code", "energy_above_hull_meV_per_atom": 37, "magnetic_order": "antiferromagnetic"}, "notes_on_the_results": {"notes": ["The remaining notes are on the crystal's structure and ground state.", "In its magnetic order, a distortion shifts atoms by up to 0.01 Å, which is averaged out in the structure that is given."]}, "run_times": {"this_property": ["Our DFT code, r²SCAN single point with Bader charges (20 atoms, 480 k-points, spin-polarised): 49 s on 16 vCPUs (AMD EPYC)."]}}